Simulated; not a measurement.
{"formula": "RbZn4(BO3)3", "space_group": "P2/c", "property": "band gap", "method": {"name": "HSE06, without phonons or spin–orbit coupling, but for the values that name the coupling", "program": "dft"}, "notes": ["Coordinates of k are in the reciprocal axes of the conventional cell."], "structure": {"cell": {"a": 6.854, "b": 5, "c": 12.696, "beta": 92.46}, "sites": [["Rb", "2e", 0, 0.2289, 0.25], ["Zn", "4g", 0.209, 0.3348, 0.5609], ["Zn", "4g", 0.487, 0.1494, 0.1246], ["B", "2f", 0.5, 0.6538, 0.25], ["B", "4g", 0.1897, 0.1531, 0.9535], ["O", "2f", 0.5, 0.3773, 0.25], ["O", "4g", 0.0436, 0.2525, 0.8914], ["O", "4g", 0.2628, 0.1057, 0.4381], ["O", "4g", 0.2737, 0.2956, 0.0378], ["O", "4g", 0.4065, 0.2087, 0.669]], "relaxed_in": "r²SCAN", "starting_structure": "a measured one from the Crystallography Open Database"}, "values": {"band_gap_eV": 4.77, "gap_type": "indirect, but nearly direct", "valence_top_at": "zone-boundary point k = (0.5, 0.5, −0.5)", "conduction_bottom_at": "Γ", "least_direct_gap_eV": 4.79, "least_direct_gap_at": "Γ", "band_gap_with_spin_orbit_eV": 4.77}, "ground_state": {"method": "r²SCAN", "program": "dft", "energy_above_hull_meV_per_atom": 4, "band_gap_eV": 3.44, "magnetic_order": "none"}, "notes_on_the_results": {"notes": ["Spin–orbit coupling doesn't change the gap in r²SCAN on this structure, and so is taken not to change HSE06's."], "on_the_method": {"known_error": "In our tests on crystals other than halides to which it gave 4 to 6 eV, HSE06 missed 14 measured band gaps by 0.4 eV on average, nearly always too narrow, and 28 edges of absorption by as much, either way."}}, "run_times": {"this_property": ["HSE06 single point with band energies (34 atoms, 18 k-points, bands at 6 k-points): 35 s on 16 vCPUs (AMD EPYC).", "r²SCAN+SOC single point with band energies (34 atoms, 24 k-points, with a search for the band edges over many further k-points): 26 s on 16 vCPUs (AMD EPYC).", "Together these used 16 vCPU-minutes.", "Of these, the runs added for a study of the band edges with spin–orbit coupling (methods run: r²SCAN+SOC) used 6.9 vCPU-minutes.", "A calculation may also rest on runs that weren't added for it."]}}